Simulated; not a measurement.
{"formula": "K3NiBrF6", "space_group": "P4/mbm", "property": "orbital make-up of the electronic states", "method": {"name": "r²SCAN+U (U = 2.4 eV on Ni), with Löwdin's projections of the states", "program": "our DFT code", "known_error": "In our tests on eleven compounds of Cr to Ni, VASP's U, which acts on other orbitals than our DFT code's, gave the d states 1 to 9 points more of the valence edge, in one made the lowest empty state another band's, and moved the d states' centre up by up to 0.4 eV and the anion's p down by up to 0.6 in the five where those were compared, while another choice of orbitals often changes a share by 10 to 60% of itself."}, "notes": ["Our DFT code projects the states on free atoms' orbitals, made orthogonal by Löwdin's method, and our own script averages over energy, so counts and shares are approximate.", "A shell's centre is the mean energy of the middle 80% of its filled states, over all its element's atoms, and its marks are the means around their 10% and 90% points. Its count includes its share of the bonds, so a formally empty shell has one too.", "What a shell has below the lowest energy that is counted, as in the 2s bands of N, O and F, is left out, so its count can be short.", "Energies are from the valence-band top, and states are counted down to −12 eV, or −17 for K 3p. A shell may have gaps between its marks, so its centre is a mean and needn't be a level. Weight in a distant band can pull a mark far out, and the centre too.", "The U lowers the filled states of the shell that it acts on and raises the empty ones, so these figures depend on its size.", "The shares of the highest filled and the lowest empty state are means over any states that are degenerate with them. Those within 0.3 eV can differ, since a flatter band nearby can outweigh that state.", "The rest of the states lies in shells that aren't named, such as most elements' outer s, or in no orbital, as between the atoms. Most metals' empty p shells aren't projected on, so their neighbours' counts and shares take in part of that weight.", "These states are calculated without spin–orbit coupling, which would split Br 4p.", "The remaining notes are on the crystal's structure and ground state.", "In a compound of low-spin Fe, Co or Ni without moments, the gap in r²SCAN+U can be too wide as well as too narrow."], "structure": {"cell": {"a": 8.212, "c": 6.013}, "sites": [["K", "2a", 0, 0, 0], ["K", "4h", 0.1558, 0.6558, 0.5], ["Ni", "2d", 0, 0.5, 0], ["Br", "2b", 0, 0, 0.5], ["F", "4g", 0.1534, 0.6534, 0], ["F", "8k", 0.3929, 0.8929, 0.2139]], "relaxed_in": "r²SCAN+U (U = 2.4 eV on Ni)", "starting_structure": "a calculated one from the Open Quantum Materials Database"}, "values": {"filled_shells": {"K 3p": {"electrons_per_atom": 6.0, "centre_eV": -10.98, "lower_mark_eV": -11.2, "upper_mark_eV": -10.8}, "Ni 3d": {"electrons_per_atom": 7.7, "centre_eV": -4.75, "lower_mark_eV": -5.6, "upper_mark_eV": -1.9}, "Br 4p": {"electrons_per_atom": 5.8, "centre_eV": -0.26, "lower_mark_eV": -0.5, "upper_mark_eV": -0.1}, "F 2p": {"electrons_per_atom": 5.6, "centre_eV": -2.87, "lower_mark_eV": -5.4, "upper_mark_eV": -1.7}}, "shares_within_0.3_eV_of_the_valence_band_top_percent": {"Br 4p": 95, "F 2p": 2, "the rest": 3}, "shares_within_0.3_eV_of_the_conduction_band_bottom_percent": {"Ni 3d": 53, "F 2p": 44, "the rest": 2}, "shares_of_the_highest_filled_state_percent": {"Br 4p": 96, "F 2p": 1, "the rest": 3}, "shares_of_the_lowest_empty_state_percent": {"Ni 3d": 54, "F 2p": 43, "the rest": 3}}, "ground_state": {"method": "r²SCAN+U", "program": "our DFT code", "energy_above_hull_meV_per_atom": 165, "magnetic_order": "none"}, "notes_on_the_results": {"notes": ["The highest energy at which K 3p holds most of the states is −10.51 eV, and the next band begins 4.80 eV above that."]}, "run_times": {"this_property": ["Our DFT code, r²SCAN+U single point with density of states (22 atoms, 36 k-points, 441-point k-mesh for the density of states): 22 s on 16 vCPUs (Intel Xeon)."]}}